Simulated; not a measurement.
{"formula": "FeSi", "space_group": "P2_13", "property": "relaxed structure and ground state", "method": {"name": "r²SCAN", "program": "dft", "in_general": "The crystal is relaxed with density functional theory in a plane-wave PAW code, using r²SCAN, a meta-GGA functional, with spin. DFT starts from a learned potential's guess (PET-MAD or PET-OMat) where that lies near the starting structure, and from the starting structure too where the guess goes far. A few collinear magnetic orders are tried wherever a moment survives, and the relaxation keeps the starting symmetry unless such an order lowers it. All this is at 0 K, for perfectly ordered crystals, without zero-point energy, spin–orbit coupling, a Hubbard U or long-range dispersion forces.", "caveats": ["In our tests r²SCAN made most magnetic metals' net moments too large, a few by over half. A weak moment can be several times too large, and even a large one may not be real.", "r²SCAN puts the magnetic metals Cr, Fe and Co too low in energy beside many of their compounds, so one that has been made can seem unstable, most of all where that element is among its competing phases. In our tests, the formation energies of CoSb, Co₂P, Zr₂Co, HfCo₂, FeGe, FeSi and Cr₃Si lay about 0.1 to 0.2 eV per atom above measured ones, but those of Pt's alloys with Cr or Fe (CrPt₃, FePt, FePt₃ and Fe₃Pt) lay about as far below."]}, "notes": ["r²SCAN puts the magnetic metals Cr, Fe and Co too low in energy beside many of their compounds, so one that has been made can seem unstable, most of all where that element is among its competing phases. In our tests, the formation energies of CoSb, Co₂P, Zr₂Co, HfCo₂, FeGe, FeSi and Cr₃Si lay about 0.1 to 0.2 eV per atom above measured ones, but those of Pt's alloys with Cr or Fe (CrPt₃, FePt, FePt₃ and Fe₃Pt) lay about as far below.", "In our tests r²SCAN made most magnetic metals' net moments too large, a few by over half. A weak moment can be several times too large, and even a large one may not be real."], "values": {"volume_Å3_per_atom": 10.98, "density_g_per_cm3": 6.35, "formation_energy_eV_per_atom": -0.277, "cohesive_energy_eV_per_atom": 4.94, "band_gap_eV": 0.0, "magnetic_order": "antiferromagnetic", "net_spin_moment_μB_per_formula_unit": 0.0, "largest_atomic_spin_moment_μB": 1.5}, "structure": {"cell": {"a": 4.445}, "sites": [["Fe", "4a", 0.1109, 0.1109, 0.1109], ["Si", "4a", 0.4052, 0.4052, 0.4052]], "relaxed_in": "r²SCAN", "starting_structure": "a calculated one from the Materials Project", "before_relaxation": {"space_group": "P2_13", "cell": {"a": 4.402}, "sites": [["Fe", "4a", 0.1131, 0.1131, 0.1131], ["Si", "4a", 0.4087, 0.4087, 0.4087]]}}, "notes_on_the_results": {"notes": ["Relaxed FeSi: space group P2_13, 8 atoms in the primitive cell, 10.98 Å³ per atom, 6.35 g/cm³", "Neighbours: Fe has 7 Si (1 at 2.27, 3 at 2.34 and 3 at 2.47 Å) and 6 Fe at 2.73 Å. Si has 7 Fe (1 at 2.27, 3 at 2.34 and 3 at 2.47 Å). The shortest Si–Si distance is 2.75 Å.", "Formation energy: −0.277 eV per atom, from ferromagnetic bcc Fe (space group Im-3m) and Si (space group Fd-3m).", "Cohesive energy: 4.94 eV per atom, from free atoms. The elements' own are Fe 4.67, Si 4.67. The calculated values leave out spin–orbit coupling, which lowers the cohesive energy of this crystal by 0.04 eV per atom, to 4.90. That estimate has only the changes in the elements' own cohesive energies.", "Magnetism: undecided, since the lowest states are too close to rank with confidence. One has a net moment of 1.0 μB per formula unit, and the results here are for another, which is antiferromagnetic, with no net moment. Spins are opposed in 1/3 of the Fe–Fe pairs at 2.73 Å. The moments within atomic spheres, whose radii are about 0.4 of each atom's shortest bond and so grow with it, are Fe ±1.50 and ±1.16; Si ±0.06 and 0.00 μB.", "This is the lowest state found from 14 collinear starts. On the structure relaxed from parallel spins, rougher runs with fewer k-points give the states these energies in meV per Fe, by the share of Fe–Fe pairs that are opposed: parallel, 0; 2/3 at 2.72 Å, 2/3 at 4.01 Å and 2/3 at 4.28 Å (0.4 μB on Fe), +17.5; 2/3 at 2.72 Å, 2/3 at 4.01 Å and 1/3 at 4.28 Å (0.2 to 0.4 μB on Fe), +17.9; 2/3 at 2.72 Å, 1/3 at 4.01 Å and 2/3 at 4.28 Å (0.3 μB on Fe), +18.1; this order (1/3 at 2.72 Å, 2/3 at 4.01 Å and 1/3 at 4.28 Å), +18.8; all at 2.72 Å, none at 4.01 Å and none at 4.28 Å (0.2 μB on only half of the Fe), +20. With each relaxed and with the full k-points, this state lies 1.9 meV per Fe below parallel spins. The list leaves out further states, from +21 up.", "This order strains the crystal by up to 1.5% and shifts atoms by up to 0.05 Å, which is averaged out in the structure above.", "Band gap (r²SCAN): none, so it is a metal. The density of states at the Fermi level, averaged over about 0.1 eV, is 0.33 per eV per atom."]}, "run_times": {"this_calculation": ["r²SCAN single point, 7 runs (8 atoms): from 9 s (1,024 k-points) to 1.7 min (432 k-points, spin-polarised, light settings) on 4 vCPUs, summing to 3.8 min.", "r²SCAN single point, 15 runs (spin-polarised): from 12 s (8 atoms, 432 k-points, light settings) to 2.2 min (16 atoms, 216 k-points, light settings) on 16 vCPUs, summing to 17 min.", "r²SCAN relaxation, 9 runs (spin-polarised): from 19 s (8 atoms, 432 k-points, 6 steps) to 6.3 min (16 atoms, 180 k-points, 10 steps) on 16 vCPUs (Intel Xeon), summing to 28 min.", "r²SCAN relaxation (8 atoms, 432 k-points, 6 steps): 95 s on 4 vCPUs (Intel Xeon).", "r²SCAN single point with band energies (16 atoms, 512 k-points, bands at 372 k-points, spin-polarised): 3.1 min on 16 vCPUs (Intel Xeon).", "Together these used 13 vCPU-hours."]}}